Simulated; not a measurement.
{"formula": "Ti4Ru3Al", "space_group": "Pmmm", "property": "electric field gradients and quadrupole couplings", "method": {"name": "r²SCAN", "program": "dft", "known_error": "In our tests on 74 crystals, 83 quadrupole couplings of various elements lay typically 10% from the measured ones, and within 25% four times in five, though small ones can be far off."}, "notes": ["The gradients are for atoms at rest. Vzz is the tensor's principal value of largest size. A coupling is the size of eQVzz/h, for the isotope's tabulated quadrupole moment Q (Stone, IAEA, INDC(NDS)-0833, 2021). A site's number counts its element's sites in the structure's order."], "caution": "Some of these results are doubtful; see the notes after them.", "values": {"sites": {"Ti1": {"Vzz_1e21_V_per_m2": 0.65, "asymmetry": 0.15, "isotope": "49Ti", "quadrupole_coupling_size_MHz": 3.89, "highest_NQR_line_MHz": 0.832}, "Ti2": {"Vzz_1e21_V_per_m2": -4.06, "asymmetry": 0.93, "isotope": "49Ti", "quadrupole_coupling_size_MHz": 24.3, "highest_NQR_line_MHz": 4.72}, "Ti3": {"Vzz_1e21_V_per_m2": -2.38, "asymmetry": 0.38, "isotope": "49Ti", "quadrupole_coupling_size_MHz": 14.2, "highest_NQR_line_MHz": 3.0}, "Ru1": {"Vzz_1e21_V_per_m2": -2.84, "asymmetry": 0.55, "isotope": "101Ru", "quadrupole_coupling_size_MHz": 31.6, "highest_NQR_line_MHz": 9.01}, "Ru2": {"Vzz_1e21_V_per_m2": 0.8, "asymmetry": 1.0, "isotope": "101Ru", "quadrupole_coupling_size_MHz": 8.85, "highest_NQR_line_MHz": 2.34}, "Al": {"Vzz_1e21_V_per_m2": -0.36, "asymmetry": 0.97, "Vzz_axis": "along b", "isotope": "27Al", "quadrupole_coupling_size_MHz": 1.28, "highest_NQR_line_MHz": 0.339}}}, "structure": {"cell": {"a": 3.111, "b": 4.358, "c": 8.692}, "sites": [["Ti", "1a", 0, 0, 0], ["Ti", "1c", 0, 0, 0.5], ["Ti", "2r", 0, 0.5, 0.2408], ["Ru", "1f", 0.5, 0.5, 0], ["Ru", "2s", 0.5, 0, 0.2535], ["Al", "1h", 0.5, 0.5, 0.5]], "relaxed_in": "r²SCAN", "starting_structure": "a calculated one from the Alexandria database"}, "ground_state": {"method": "r²SCAN", "program": "dft", "energy_above_hull_meV_per_atom": 41, "magnetic_order": "none"}, "notes_on_the_results": {"notes": ["By Löwdin's projections, Al's p orbital along the axis of Vzz holds 0.93 electrons, and the two across it 0.89 each on average. These counts move charge from anions to cations, so they compare only between sites with like neighbours, and to about 0.03 electron. In our tests an imbalance of under 0.2 electron followed the gradient poorly.", "At Ti1, Ti2, Ti3, Ru1 and Ru2, a coarser mesh of k-points may change the gradient by up to a quarter, or by 0.04 × 10²¹ V/m² where it is small.", "Where the asymmetry is near 1, Vzz's sign and axis say little."]}, "run_times": {"this_property": ["r²SCAN single point with electric field gradients, 2 runs (8 atoms): 12 s (1,584 k-points) and 21 s (3,328 k-points) on 16 vCPUs (AMD EPYC).", "r²SCAN single point (8 atoms, 704 k-points): 25 s on 4 vCPUs (AMD EPYC).", "Together these used 10 vCPU-minutes."]}}